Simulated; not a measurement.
{"formula": "Hf4ZrZn", "space_group": "P4/mmm", "property": "relaxed structure and formation energy", "method": {"name": "r²SCAN", "program": "dft", "known_error": "On alloys and other crystals with few anions or none in our tests, it missed measured formation enthalpies by 0.05 eV per atom and volumes by 1.5% on average. Its competing phases and elements may have used any of our builds. Put on one zero, their energies agreed within 0.13 meV per atom in nine of ten, but about one magnetic run in fifty ended in another state."}, "notes": ["A learned potential took the relaxation's first steps, and DFT finished it. No distortion of lower symmetry was looked for, except any that an order of spins or orbitals brings, so the crystal may be unstable against one.", "The values with spin–orbit coupling rest on a further run, with no atom moved. All the others leave it out.", "The hull is built from a list of measured and predicted phases of these elements, in the same method. Most of those were relaxed by a learned potential and then loosely by DFT, which in a few left the potential's cell as it was.", "In our tests the cohesive energies of 22 transition metals missed by 0.4 eV per atom on average, and a compound carries its elements' errors in proportion.", "The states at the Fermi level are averaged over about 0.1 eV.", "A label such as Hf1 counts that element's sites, in the structure's order.", "The formation energy is relative to hcp Hf, ω-Zr (lower in r²SCAN than its usual form) and hcp Zn.", "Our list of phases has no other structure of this formula, so none was compared."], "values": {"formation_energy_eV_per_atom": -0.06, "energy_above_hull_meV_per_atom": 49, "cohesive_energy_eV_per_atom": 5.49, "band_gap_eV": 0.0, "states_at_fermi_level_per_eV_per_atom": 1.1, "unenhanced_sommerfeld_coefficient_mJ_per_K2_per_mol_of_atoms": 2.6, "density_g_per_cm3": 11.39, "volume_Å3_per_atom": 21.16, "magnetic_order": "none", "formation_energy_with_spin_orbit_eV_per_atom": -0.062, "band_gap_with_spin_orbit_eV": 0.0, "states_at_fermi_level_with_spin_orbit_per_eV_per_atom": 1.1, "dimensions_of_bonding": 3, "is_polar": false, "nearest_neighbours_Å": {"Hf–Zn": 2.88, "Hf–Hf": 3.1, "Zr–Zr": 3.19}, "neighbours": {"Hf1": "4 Zn at 2.88 Å and 9 Hf (4 at 3.10, 4 at 3.19 and 1 at 3.59 Å)", "Hf2": "8 Hf (4 at 3.10 and 4 at 3.19 Å) and 4 Zr at 3.23 Å [cuboctahedron]", "Zr": "4 Zr at 3.19 Å and 8 Hf at 3.23 Å [cuboctahedron]", "Zn": "8 Hf at 2.88 Å and 4 Zn at 3.19 Å [distorted cuboctahedron]"}, "lowest_mixture_of_other_formulas": [{"formula": "Hf2Zn", "space_group": "I4/mmm", "share_of_atoms": 0.5, "formation_energy_eV_per_atom": -0.202, "structure_is_from": "the Materials Project"}, {"formula": "HfZr2", "space_group": "P6/mmm", "share_of_atoms": 0.25, "formation_energy_eV_per_atom": -0.03, "structure_is_from": "OQMD"}, {"formula": "Hf", "share_of_atoms": 0.25}], "energy_above_that_mixture_meV_per_atom": 49}, "structure": {"cell": {"a": 3.192, "c": 12.46}, "sites": [["Hf", "2g", 0, 0, 0.3559], ["Hf", "2h", 0.5, 0.5, 0.1857], ["Zr", "1a", 0, 0, 0], ["Zn", "1d", 0.5, 0.5, 0.5]], "relaxed_in": "r²SCAN", "before_relaxation": {"source": "a calculated one from the Alexandria database", "space_group": "P4/mmm", "cell": {"a": 3.202, "c": 12.463}, "sites": [["Hf", "2g", 0, 0, 0.3535], ["Hf", "2h", 0.5, 0.5, 0.1832], ["Zr", "1a", 0, 0, 0], ["Zn", "1d", 0.5, 0.5, 0.5]]}}, "notes_on_the_results": {"notes": ["No lower state came from starting with parallel or opposed spins."]}, "run_times": {"relaxation_and_ground_state": ["The learned potential PET-MAD, first guess at the structure, which DFT may not use (6 atoms): 18 s on 4 vCPUs (AMD EPYC).", "r²SCAN single point, 16 runs: from 9 s (6 atoms, 256 k-points, light settings) to 32 s (12 atoms, 128 k-points, spin-polarised, light settings) on 4 vCPUs (AMD EPYC), summing to 4.9 min.", "r²SCAN relaxation (6 atoms, 288 k-points, 5 steps): 14 s on 4 vCPUs (AMD EPYC).", "r²SCAN single point with band energies (6 atoms, 324 k-points, bands at 198 k-points): 20 s on 4 vCPUs (AMD EPYC).", "r²SCAN single point with density of states (6 atoms, 243 k-points, 1,944-point k-mesh for the density of states): 18 s on 4 vCPUs (AMD EPYC).", "r²SCAN+SOC single point with density of states (6 atoms, 243 k-points, 1,944-point k-mesh for the density of states): 19 s on 16 vCPUs (AMD EPYC).", "Together these used 29 vCPU-minutes."]}}